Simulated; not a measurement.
{"film": "amorphous In–Y oxide (In:Y = 5:1)", "defect": "one added H", "series": "Added H atoms in amorphous In–Y oxide (In:Y = 5:1), from site to site", "method": "Plane-wave PAW DFT in our DFT code, at the one k-point (¼, ¼, ¼) and at the film's own fixed lattice. r²SCAN found the structures, with the middle of a smooth cutoff at 330 eV in the searches and then at 540 eV. HSE06, DD-PBE0 and HISS are single points at those structures, at 510 eV. DD-PBE0 has 1/ε∞ = 0.248 of exact exchange, by the film's calculated ε∞, and HISS is a double range-separated hybrid. An even number of electrons was relaxed without spin, and then tested for a lower magnetic state in r²SCAN, but in the hybrids only at saddles with a narrow gap. \"HSE06, relaxed\" is no single point, but has each structure converged again in HSE06. At each charge DFT relaxed starting structures about the site, and for a full shell that stayed there a learned potential proposed more. The lowest form at the site was taken, which needn't be the lowest in the cell. Where hops were searched, it then settled, step by step, into any lower minimum that it reaches with its electrons kept, either over less than 0.2 eV or, if that minimum is no hop away, by a way no higher than its lowest hop. Values are for the settled form unless they say otherwise. H was searched throughout one sphere, of radius 3.5 Å about an O, so its forms lie at different places. At +1 it's a hydroxyl. At −1 it was searched as H⁻ on metal, and separately as a hydroxyl beside two electrons that metals trap within 4.2 Å of the H, and a level takes the lower of those in each method unless it says otherwise. That second search mostly began by drawing two metals together as the O between them made way, or by making room for a lone pair on any Sn, Sb or Ge. It had no learned potential, hops or settling, so how fast its form arises is unknown, and charge 0 wasn't started from it. A formation energy has the Fermi level at the conduction edge, counts O from ½O₂ and H from ½H₂ at rest, and has Kumagai and Oba's correction for a charge's images. A level (q/q′) is the Fermi level at which those charges tie. Levels are counted from the same method's conduction edge in the perfect cell, with its atoms at rest, so a negative one is in the gap and a positive one in the band. That edge is at Γ, from a 2×2×2 mesh. Electrons that spread over more than a quarter of the atoms are the band's, and give no value. Atoms' shares and charges, lengths and harmonic wavenumbers are r²SCAN's. A free energy adds the ideal gas and three modes for each atom that comes or goes, and no other change in the film's vibrations or edges. To see whether the glass itself had relaxed, each full shell's form was undone, with any missing O put back in the best of up to 25 holes. A form one hop away wasn't, and may include such a gain. It's the end of one of the lowest few hops, and others may end lower. A metal counts as bonded to O and to H within 2.65 and 2.45 Å for In and 2.95 and 2.7 Å for Y. A bond to O is broken or made if it passes that by 0.15 Å on both sides. Coordinates are in Å from the O, the vacant site, the H or the middle of two H.", "film's_making": "The film is modelled by 6 cubic and periodic cells of 150 atoms, with no surface and no hydrogen of their own. They're fully oxidised (In at +3, Y at +3), so no cation dopes them, and they have no carriers. A learned potential cooled each from a melt, at 30 K/ps from 1,900 to 700 K, at no pressure. Its cations began mixed at random, and cells so small can't show whether they would separate. 2 more of this film's cells were dropped for beginning to crystallise. r²SCAN relaxed the cells to zero pressure, though a cube keeps a shear stress, mostly of 1 to 2 GPa, and aged them: it put a vacancy (neutral, and +2) or a proton at each O, or a hydride beside each metal atom, relaxed, undid that and relaxed again, and kept forms that were over 0.04 eV lower with no O–O or metal–metal bond. A wider search can still find lower ones. A sputtered or ALD film isn't made so, and its structure may differ.", "known_errors": "A random sample of defects was repeated, across some tens of amorphous oxides of In or Sn with various other cations. At the same structures, 34 r²SCAN levels differed in VASP by 0.03 eV, and 70 formation energies by 0.05 (root mean squares; 2 and 4% of the gap). From each method's conduction edge, 136 levels lay on average 0.53 eV higher in r²SCAN than in the RPA with G₀W₀'s edge, and 0.38 higher in HSE06 (20 and 14% of G₀W₀'s gap). DD-PBE0's and HISS's differed from the RPA's by 2 and 4% of it (root mean squares), though their gaps are 19 and 23% wider. None of those was a one-electron level, or that of a hydroxyl's own search. At 16 sites in ten oxides with other cations than In, Ga and Zn, about 50% more starts were added to r²SCAN's search for a hydroxyl at −1. Fourteen kept their energy within 0.05 eV. One came out 0.09 eV higher, and one 0.74 lower, which lowers its level by about a third of r²SCAN's gap. The following tests are of the same methods in amorphous In–Ga–Zn oxides. At 34 sites r²SCAN's search was repeated with twice the effort and another seed. Of their 60 forms, 49 kept their energy within 0.05 eV. Seven came out lower, by up to 0.4 eV (about 30% of r²SCAN's gap), and four higher, by up to 0.75. Forms in five compositions were relaxed again in cells eight times as large, in r²SCAN at the lower cutoff and with no new search. Some bare vacancies then gave their electrons to the band, and fell by 0.4 to 1.5 eV (30% of r²SCAN's gap or more), so the small cell can hold forms that a film wouldn't. They were all three neutral ones whose filled level lay within 0.3 eV of the conduction edge, three of 13 from there to 0.7, and seven of nine at +1 within 0.6, but none of 13 deeper forms. With electrons kept at the defect, 39 levels moved by 0.05 eV (root mean square; 4% of that gap), and 81 formation energies by 0.06, but 20 others, in which more than five atoms move over 0.5 Å, by 0.18 (15%). Those tests were made before the hydroxyl was searched at −1. With about twice the starts its energy stayed within 0.05 eV at 17 of 24 sites, fell at six, by up to 0.3 eV (about 25% of r²SCAN's gap), and rose at one, by 0.4. A site then also starts from the whole cell's other minima, which lowered about one in eight, by a median of 0.3 eV and up to 1.2. Others may be missed by as much. In cells eight times as large, 20 forms with two electrons trapped beside one H were relaxed again too. Five of the nine whose filled level lay over r²SCAN's conduction edge or within 0.3 eV of it gave them to the band, but none of 11 deeper ones. With their electrons kept, their levels moved by 0.05 eV (root mean square; 3% of r²SCAN's gap). With the hydroxyl, 13 r²SCAN levels differed in VASP by 0.02 eV (2% of the gap), and 11 lay on average 0.57 eV over the RPA's, HSE06's 0.36 over, DD-PBE0's 0.04 under and HISS's 0.06 over (19, 12, 1 and 2% of G₀W₀'s gap). The correction for images puts its whole charge at the H, which by a model of two point charges lowers its level by about 0.02 eV.", "lab_check": "Nothing that this method gives for defects in this film has been checked against measurements. Against six measured amorphous oxides with Sn or Mg, HSE06's gaps were on average 31% too narrow, and HISS's and DD-PBE0's 12 and 15% off (root mean squares). What follows is of the same method in oxides of In, Ga and Zn alone. We found no measured thermodynamic level or formation energy of this defect in an amorphous film, so those and their trends with composition are unchecked. r²SCAN and HSE06 make H a shallow donor in crystalline ZnO, In₂O₃ and β-Ga₂O₃, as H or muonium is observed to be, while DD-PBE0 and HISS put its (+1/−1) level 0.3 eV under β-Ga₂O₃'s conduction edge. In dense amorphous InGaZnO₄ each method makes the lowest H⁺ stabler than the lowest H⁻ up to the conduction edge, in all eight cells, and in HSE06 no neutral atom was stable at any of 58 sites, as measured carriers and muons imply. A hydroxyl beside two trapped electrons, which was searched after that check, is stabler than the cell's lowest H⁺ at the edge in one of them in DD-PBE0 and HISS, and in none in r²SCAN or HSE06. With no bar set, H⁻'s filled level there (at the 50 or so sites where it stood out from the valence band) was on average 27% shallower in HSE06 than a measured state that grows with H but may be OH's, and 3 to 6% deeper in HISS and DD-PBE0. Five of hydrogen's harmonic wavenumbers in crystalline ZnO and In₂O₃ were 5.3% from measured ones in r²SCAN (root mean square, with the stretches' anharmonicity taken out), which just misses our bar of 5%. HSE06's gap of amorphous InGaZnO₄ is 21% under measured ones, and DD-PBE0's and HISS's are 8 to 9% over.", "cell": {"atoms": "In50 Y10 O90", "side_Å": 12.65, "film's_density_g/cm³": 6.63}, "site": "cell 4, site 81, an O that was chosen at random, apart from its cell's others", "cell's_gap_eV": {"r²SCAN": 1.55, "HSE06": 2.44, "DD-PBE0": 3.12, "HISS": 3.29, "HSE06, relaxed": 2.51}, "calculated_static_permittivity_in_the_correction": 16.1, "charges": [{"charge": "+1", "starting_structures": "53, of which 17 went to another place or bonding", "hydrogen_is": "a hydroxyl", "hydrogen": [{"nearest_O_Å": 0.981, "next_O_Å": 2.09, "between_those_O_Å": 3.06, "nearest_O's_metals": "In at 2.12 Å (6 O), In at 2.28 Å (5 O), In at 2.28 Å (6 O)", "Bader_charge_e": 0.59}], "from_the_chosen_site_Å": 2.76, "film's_change": {"furthest_move": "O by 0.49 Å", "bonds_broken": "1 In–O", "bonds_made": "1 In–O"}, "atoms_within_3.5_Å_xyz": "H 0.00 0.00 0.00; O -0.92 0.31 -0.12; O 1.87 -0.91 0.23; In -1.00 1.81 1.39; In -1.95 -1.64 0.44; O 1.23 1.96 1.16; O -0.30 0.22 2.62; In -1.18 0.19 -2.38; O -1.28 -1.77 -1.61; O 0.91 1.27 -2.27; In 2.25 -0.26 -1.65; Y 2.06 0.04 2.35; O -0.58 -3.07 1.04; In 1.45 -2.91 0.59; In 1.77 2.73 -0.71", "H's_wavenumbers_cm⁻¹": [3444, 1015, 918], "formation_energy_eV": {"r²SCAN": -0.44, "HSE06": -0.28, "DD-PBE0": 0.02, "HISS": 0.07, "HSE06, relaxed": -0.24}, "of_which_the_images'_correction_in_r²SCAN_eV": 0.09, "to_add_for_a_free_energy_eV": {"for its H, against 0.05 bar of H₂": {"100 °C": 0.45, "250 °C": 0.58}}}, {"charge": "0", "searched_without": "any start from the hydroxyl beside trapped electrons, which with one electron may be a form too, and the lowest", "starting_structures": "2, of which 2 gave electrons to the conduction band", "no_form": "r²SCAN found none here, and the hybrids weren't tried."}, {"charge": "−1", "searched_as": "H⁻ on metal", "starting_structures": "45, of which 10 gave electrons to the conduction band and 3 went to another place or bonding", "hydrogen_is": "H on metal", "hydrogen": [{"nearest_O_Å": 2.506, "its_metals": "In at 1.90 Å (5 O), In at 2.20 Å (5 O)", "Bader_charge_e": -0.5}], "from_the_chosen_site_Å": 2.95, "film's_change": {"furthest_move": "O by 1.14 Å", "move_over_0.5_Å": "1 O", "bonds_broken": "1 In–O and 1 Y–O", "bonds_made": "2 In–O"}, "atoms_within_3.5_Å_xyz": "H 0.00 0.00 0.00; In 1.32 0.42 -1.30; In 0.70 -2.00 0.60; O 2.39 -0.73 0.14; O -2.39 1.34 -0.16; O -1.42 -2.15 1.12; In -2.72 -0.61 0.54; O -2.26 -0.95 -1.56; Y 1.16 0.83 2.54; O 0.05 2.04 -2.14; O 0.37 2.66 1.25; In -1.85 0.99 -2.20; O -1.24 0.97 2.65; O 0.70 -1.38 2.69; O 0.63 -0.56 -3.05; O 0.13 -2.91 -1.29; O 2.48 2.18 -0.88; In -1.81 2.58 1.35", "H's_wavenumbers_cm⁻¹": [1292, 839, 567], "highest_filled_Kohn–Sham_level_with_over_8%_on_H,_where_near_or_over_the_valence_edge_eV": {"r²SCAN": -1.35, "HSE06": -2.13, "DD-PBE0": -2.81, "HISS": -2.92, "HSE06, relaxed": -2.16}, "formation_energy_eV": {"r²SCAN": 1.06, "HSE06": 1.07, "DD-PBE0": 0.75, "HISS": 0.8, "HSE06, relaxed": 1.04}, "of_which_the_images'_correction_in_r²SCAN_eV": 0.08, "to_add_for_a_free_energy_eV": {"for its H, against 0.05 bar of H₂": {"100 °C": 0.28, "250 °C": 0.4}}}, {"charge": "−1", "searched_as": "a hydroxyl beside two trapped electrons", "starting_structures": "96, of which 13 went to another place or bonding, 43 gave electrons to the conduction band and 9 trapped their charge elsewhere in the film", "hydrogen_is": "a hydroxyl", "hydrogen": [{"nearest_O_Å": 0.972, "next_O_Å": 2.64, "between_those_O_Å": 3.54, "nearest_O's_metals": "In at 2.18 Å (5 O), In at 2.36 Å (6 O), In at 2.36 Å (6 O)", "Bader_charge_e": 0.57}], "trapped_electrons": {"of_the_highest_filled_level": "In with 4 O has 21% (and gains 0.63 e), In with 5 O has 13% (and gains 0.39 e)", "closest_of_those_metals": "In–In at 2.85 Å, against 5.12 in the perfect film"}, "from_the_chosen_site_Å": 0.83, "film's_change": {"furthest_move": "In by 2.20 Å", "move_over_0.5_Å": "1 In and 1 O", "bonds_broken": "3 In–O", "bonds_made": "2 In–O"}, "atoms_within_3.5_Å_xyz": "H 0.00 0.00 0.00; O -0.28 -0.23 0.90; In 1.19 -1.72 1.51; O -0.24 -0.03 -2.63; O 0.54 -2.72 -0.17; In 0.77 1.38 2.28; In -2.42 -1.22 0.78; O -2.92 0.64 0.01; O -0.23 2.67 -1.36; Y -2.06 1.06 -2.00; O 2.35 0.00 1.96; O 1.60 2.57 0.67; O -2.08 -2.31 -1.16; O 2.87 0.83 -1.58; O -0.91 2.57 2.01; In -0.37 -2.23 -2.56", "H's_wavenumbers_cm⁻¹": [3643, 902, 701], "trapped_electrons'_Kohn–Sham_level_eV": {"r²SCAN": -0.08, "HSE06": -0.51, "DD-PBE0": -1.14, "HISS": -0.9, "HSE06, relaxed": -0.64}, "formation_energy_eV": {"r²SCAN": 0.66, "HSE06": 0.52, "DD-PBE0": 0.22, "HISS": 0.36, "HSE06, relaxed": 0.46}, "of_which_the_images'_correction_in_r²SCAN_eV": 0.06, "to_add_for_a_free_energy_eV": {"for its H, against 0.05 bar of H₂": {"100 °C": 0.44}}, "relaxed_at_+1,_in_r²SCAN_at_the_lower_cutoff": {"over_the_form_given_at_+1_eV": 0.2, "film's_furthest_atom_from_its_first_place_Å": 1.02}}], "level_(+1/−1)_from_the_conduction_edge_eV": {"r²SCAN": 0.55, "HSE06": 0.4, "DD-PBE0": 0.1, "HISS": 0.14, "HSE06, relaxed": 0.35}, "that_level_with_each_form_at_−1_eV": {"searched as H⁻ on metal": {"r²SCAN": 0.75, "HSE06": 0.68, "DD-PBE0": 0.37, "HISS": 0.36, "HSE06, relaxed": 0.64}, "searched as a hydroxyl beside two trapped electrons": {"r²SCAN": 0.55, "HSE06": 0.4, "DD-PBE0": 0.1, "HISS": 0.14, "HSE06, relaxed": 0.35}}, "stable_charge_at_the_conduction_edge,_before_any_hop": {"r²SCAN": "+1", "HSE06": "+1", "DD-PBE0": "+1", "HISS": "+1", "HSE06, relaxed": "+1"}, "those_methods_agree_on_it": true, "notes": ["In the second form at −1, in r²SCAN, the highest filled level lies over the conduction edge or within 0.3 eV of it, so in a larger cell the band may take its electrons."], "note_on_the_runs": "A run of rough relaxations has up to four, with the time of all and the steps of the longest.", "run_times": ["rough r²SCAN relaxations of a search, in our DFT code, 58 runs (150 to 151 atoms): 66 to 2,164 s each on 4 vCPUs (AMD EPYC, AMD EPYC 9755, Intel Xeon).", "relaxations with a learned potential, and not DFT, 2 runs (151 atoms): 7 to 11 s each on one shared H100.", "r²SCAN relaxation and single point, in our DFT code, 4 runs (150 to 151 atoms): 174 to 404 s each on 8 vCPUs (AMD EPYC, Intel Xeon).", "single points in HSE06, DD-PBE0, HISS, with the search for lower states, in our DFT code, 3 runs (151 atoms): 664 to 914 s each on 16 vCPUs (AMD EPYC, Intel Xeon).", "HSE06 relaxation and single point, in our DFT code, 3 runs (151 atoms): 321 to 816 s each on 16 vCPUs (AMD EPYC, AMD EPYC 9755, Intel Xeon).", "r²SCAN force constants by finite differences, in our DFT code, 3 runs (151 atoms): 226 to 1,283 s each on 8 vCPUs (AMD EPYC, Intel Xeon).", "the molecule H₂ in each method, in our DFT code (2 atoms): 56 s on one H200.", "single points in HSE06, DD-PBE0, HISS, with the search for lower states, in our DFT code (150 atoms): 52 s on one H100.", "HSE06 relaxation and single point, in our DFT code (150 atoms): 20 s on one H100.", "single points in r²SCAN, HSE06, DD-PBE0, HISS, with the search for lower states, in our DFT code (150 atoms): 124 s on one H100.", "single points in HSE06, with the search for lower states, in our DFT code (150 atoms): 35 s on one H100."]}